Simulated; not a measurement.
{"film": "Mo", "face": "Mo(110)", "precursor": "Mo(CO)6", "co_reactants": ["O2", "CH3OH"], "about": "A calculated cycle of thermal atomic layer deposition (ALD), in growth on one face of the film itself, so it says nothing of nucleation on another material. Its values are calculated, and use a measurement only where they say so. The precursor and the process may never have been tried, and volatility wasn't calculated. * marks an adsorbed species, (g) a gas and (s) a solid. Formulas show which atoms are joined, and no multiple bonds.", "caveat": "In rev-vdW-DF2's tests of this slab with Cl, CO and an adatom, a finer k-mesh than the energies' moved an energy of adsorption by up to 0.03 eV (1.5%), a wider cell (where the site was the same) by 0.02 eV (0.8%), and more held layers by 0.02 eV (0.9%), where the percentages are of those energies' mean size.", "series": ["Thermal ALD on Mo(110) with O2 and then CH3OH, in which the metal's precursor changes", "Thermal ALD on Mo(110) from Mo(CO)6, in which the co-reactant changes", "Thermal ALD from Mo(CO)6 and O2 and then CH3OH, in which the film or its face changes"], "conditions": "Mo(CO)6 at 10 Pa for 2 s, then O2 at 100 Pa for 10 s, then CH3OH at 100 Pa for 10 s, each followed by 5 s in vacuum.", "method": {"slab": "The slab was cut from the crystal at rev-vdW-DF2's lattice (a = 3.149 Å), and is 6.7 Å thick, with its lowest 50% of atoms held.", "dft": "Plane-wave PAW DFT in our DFT code. Each adsorbed fragment and each step was calculated alone on a slab about 11 to 14 Å wide. Learned potentials proposed poses and paths, and rev-vdW-DF2 gave the structures and the adsorbates' harmonic vibrations. r²SCAN+rVV10, optB88-vdW and RPBE are single points on those. optB88-vdW is close kin to rev-vdW-DF2, so their agreement shows little. RPBE has no dispersion, and can leave a molecule unbound on those structures, which acts as a false barrier to its landing, so its kinetics means little for bulky precursors.", "network": "The steps were listed by rule: the loss of each ligand, the scissions of small fragments, chosen transfers of H and of ligands, and the ways to volatile products. A step outside that list may be faster. A metal complex or silane that any of our cycles doses is taken only in the pose in which it lands, even where a step makes it on the face. Some have a form that is lower by 0.2 to about 2 eV, so such a step can be far too slow. No step here joins C* to C2*, which can matter. ", "rates": "Harmonic transition-state theory, on the adsorbates' own modes less a saddle's lowest, with those under 50 cm⁻¹ raised to that, and ideal gases with their full entropy. There's no tunnelling, and equivalent paths count once. Diffusion and a molecule's landing in its adsorbed state are assumed to have no barrier. An atom joins or leaves a solid, with no barrier, as a bare adatom. On a flat face a lone one usually lies well above the solid, so the last ligand may leave more easily at a real step or island. A metal atom can also do so with one of the face's O, as at a kink, and in a further run with one halogen. Either can give etching, which may or may not be real. Where DFT's layers of a compound film's own elements, or of Al or Zn, gather into islands, atoms also pass straight between those and the solids, which can speed etching as well as growth, though a step's values are a lone adatom's. Other atoms first have to leave theirs.", "simulation": "Our own mean-field rate equations, with 15 sites a nm² and nothing fitted to measurements, ran from the clean face for up to 100 cycles. Residues can go on building up for thousands, so even a growth that isn't marked as still changing may later fall, or stop. By-products never return, one with a metal, Si or B but no C or H leaves no faster than its vapour pressure in that functional allows (where it isn't also a reactant, and the calculated solids and 100 Pa of O2 can make it up; RPBE's is often many powers of ten above the others', and can give false etching), and the face keeps its structure. In a cycle, residues stay on top and block the face, and a solid that their chemical potentials favour is only noted. The precursor was also run by itself, on the steps that all its cycles on this face share, and once more with its metal's carbides, nitrides, oxides and phosphides free to grow and one atomic layer of the film within reach. Any carbon of its own can also become graphite, with no barrier, in a third such run, and in no other. In those three its own O, and its N except on a nitride, are crowded as its other fragments are. No other solid has a surface of its own, so the model can miss the growth of an oxide that ends a real window. The cycles ended sooner only where they repeated exactly, or were very slow to integrate. Any others are marked as still changing if their deposit varied by over 5% plus 0.005 atoms a nm² in the last 30, unless they swing. A swing's mean can depend on the time steps. Bare foreign adatoms that are under 1e-20 a site name no solid, unless the face also holds islands of them, or bare carbon chains.", "crowding": "A fragment's binding weakens as in DFT's layers of it, or of one with the same two or more atoms other than H, and steeply beyond the densest, which a small cell can make too sharp for a large ligand. Any other, and NH3, is raised by the layer's spreading pressure times its van der Waals footprint, and if it's volatile by at most its binding. Any attraction in DFT's layers is left out, unless single atoms gather into islands. A gas with a calculated vapour pressure counts as volatile above 1e-4 Pa, a sharp switch that can itself start or stop the growth. Only this cycle's own layers lend their curves, so another cycle on this face may crowd the same fragment differently. A molecule that may lie on top of the layer takes almost no room, so one that evaporates slowly can pile up past a layer. A metal complex's saddle is raised as its reactants are, and any other by the mean of its two sides. There are no hydrogen bonds between unlike species, so NH3 and H2O are hindered too much. In 5678 of our rev-vdW-DF2 calculations of a fragment or a saddle in a layer of another, made after this rule was chosen, the mean rise was 0.52 eV, and 0.80 eV by this rule, whose mean error was 0.50 eV (77% of the rises' mean size). 40% of those layers were of O, CO, Cl or F, and 75% on pure metals. A full layer can jam, since a step's products need their whole size in it, which can give a false lack of growth. Growth can be very sensitive to those sizes: making one residue 7% smaller cut one cycle's a hundredfold, and giving fragments that differ only in H their own sizes, in place of one, moved some onsets by over 200 K, in several functionals alike. The model also assumes that H crowds only H, that bare metal atoms crowd only each other, that a co-reactant's own O, N, halogen, Si, B, Al or Zn species crowd only each other (but for O beside a halide or oxide precursor), and that all the rest crowd each other. In DFT's layers those groups do crowd each other. The assumption stands in for a real layer's defects and for reactions on top of it, so the groups' amounts can add up to more than a real face holds. One further run has a single group."}, "checks_against_measurements": ["This model missed our pass mark against published processes (70% of each outcome right, and temperatures within 50 K, better than guessing their median and 75% in order). So did an earlier version, whose cases guided its changes. It ran at its own doses, on flat faces, and is fitted to no case, but wasn't built blind to any. Growth counted, self-limited or not, at any temperature that the paper tried, unless one foreign solid stayed favoured. The figures are rev-vdW-DF2's. Its new cases are too few for a pass. Of 6 processes that grew the metal, it grew it in 3, but all of those are just old cases with one more dose. In 6 that grew an oxide or a nitride, it grew no metal, but nothing else either. For 7 precursors, its temperatures of decomposition were a mean 219 K from the published ones (42% of the absolute temperature; +162 K with its sign), or 120 K (23%; +40 K) if their carbon can become graphite, against 85 K for guessing their median. Many of the published ones are only upper bounds, and one is disputed. On the old cases, which are no test of the changes, it grew the metal in 19 of the 24 that did (RPBE in 4, and rev-vdW-DF2 in 2 if every adsorbate crowds every other), and wrongly in 3 of the 11 that didn't. It was off by 78 K (16%; +58 K) in 18 lowest reported temperatures of growth, against 47 K for guessing, and by 267 K (50%; +255 K) in 8 of decomposition, or 126 K (24%; +37 K) with graphite, against 86 K. Temperatures outside 50 to 650 °C count as those ends, and without graphite 9 of the 15 precursors didn't decompose below 650 °C. Most of the processes that grew the metal burn the ligands of Ru, Rh or Ir, and none confirms the model's growth from a chloride, or of a silicide or an aluminide.", "Against the tabulated enthalpies of 26 whole reactions of 12 precursors (halides, carbonyls and RuO₄), for each molecule of precursor, the mean absolute error was 1.57 eV (47% of the mean size) in rev-vdW-DF2, 1.59 (47%) in r²SCAN+rVV10, 1.94 (57%) in optB88-vdW and 1.76 (52%) in RPBE. Every one was too far uphill in every method, so the methods' spread doesn't show this error. VASP repeated three of them in all but RPBE, and was a further 0.05 to 0.36 eV uphill (2% to 13% of the error). In rev-vdW-DF2, 93 differences between them of over 0.3 eV (5.1 on average) were 15% off, and 95% had the right sign. So rev-vdW-DF2 missed our pass mark (0.5 eV and 15%). For 3 that burn two precursors' ligands, the mean absolute error was 5.53 eV (8.9% of the mean size) in rev-vdW-DF2, 4.46 (7.1%) in r²SCAN+rVV10, 5.67 (9.1%) in optB88-vdW and 4.88 (7.8%) in RPBE. So rev-vdW-DF2 missed our pass mark (the same).", "Against 15 barriers of small molecules on Ru, Rh, Ir and NiAl, derived from measurements (three are those of functionals that match molecular beams, one of them RPBE), the mean absolute error was 0.41 eV (46% of the mean size) in rev-vdW-DF2, 0.50 (55%) in r²SCAN+rVV10, 0.35 (39%) in optB88-vdW and 0.16 (18%) in RPBE. On average rev-vdW-DF2 put the 7 from the gas 0.56 eV (77%) too low, the 5 splittings on the surface 0.29 eV (31%) too low and the 3 recombinations 0.28 eV (22%) too high. In rev-vdW-DF2, 29 differences between them of over 0.2 eV (0.87 on average) were 58% off, and 86% had the right sign. So rev-vdW-DF2 missed our pass mark (0.2 eV and 25%, with differences under 50% off and 85% right in sign). RPBE met it. Trends between faces are barely tested. No measured case had a halogen, a precursor or a large ligand, or was on Mo or a silicide.", "Against 9 binding energies of H, O and small molecules on Ru, Rh and Ir, derived from measurements, the mean absolute error was 0.33 eV (29% of the mean size) in rev-vdW-DF2, 0.49 (43%) in r²SCAN+rVV10, 0.33 (29%) in optB88-vdW and 0.29 (25%) in RPBE. In rev-vdW-DF2, all of them were too strong. RPBE's error is mostly that of NH₃ and two alkanes, which it binds too weakly or not at all. In rev-vdW-DF2, 7 differences between them of over 0.2 eV (0.61 on average) were 25% off, and 100% had the right sign. So rev-vdW-DF2 missed our pass mark (0.2 eV and 25%, with differences under 50% off and 85% right in sign). Trends between faces are barely tested. No measured case had a halogen, a precursor or a large ligand, or was on Mo or a compound."], "this_network": {"fragments": 46, "steps": {"with a saddle": 83, "with an estimated top": 3}, "layers": 10}, "how_steps_are_given": "Each functional's list is the reaction energy and the barrier (electronic, in eV), and log10 of the rate constant per second at 200, 300 and 400 °C. All are for the bare face, and count from reactants that lie apart, so crowding changes them. A rate is the constant times each reactant's coverage, and a landing's is for one site at its dose's pressure. The bonds and the prefactor are rev-vdW-DF2's, and the prefactor goes with the electronic barrier at 300 °C. The lists of fastest steps rank only scissions, chosen transfers and desorption, and not additions or most other reverse steps, which may be faster.", "cycle": {"simulation": "rev-vdW-DF2's at 125 °C", "outcome": "self-limited growth", "its last cycle's balance for each Mo atom, to two figures, without traces but with side reactions, which an endless supply of gas can make huge": "Mo(CO)6(g) + 19 CH3OH(g) + 2.3 O2(g) → Mo(s) + 4.5 CO2(g) + 21 CO(g) + 39 H2(g)", "route": "One closed route along that cycle's net flows, for one unit of Mo. Others run beside it, so its net reaction needn't be the balance. On balance this route takes up no O2 and CH3OH.", "net": {"reaction": "Mo(CO)6(g) → Mo(s) + 6 CO(g)", "electronic energy, and free energy at 200, 300 and 400 °C with each gas at 1 bar, in eV": {"rev-vdW-DF2": [5.08, 1.32, 0.61, -0.1], "r²SCAN+rVV10": [5.26, 1.5, 0.79, 0.09], "optB88-vdW": [5.06, 1.31, 0.59, -0.11], "RPBE": [4.55, 0.79, 0.07, -0.63]}, "agreement": "The functionals agree on the sign at 300 °C, where they differ by up to 0.72 eV, or 140% of its mean size.", "by_other_methods": {"about": "Enthalpy at 298 K, partly from measurement. The gases and the solid's free atoms are in each method, in Gaussians, with rev-vdW-DF2's vibrations. The atoms condense by their elements' measured enthalpies of sublimation (CRC Handbook, 2000), and a compound forms from its elements in rev-vdW-DF2. It has no spin–orbit coupling, whose lowering of a heavy atom would put deposition further downhill. No rate or simulation uses it. Against the tabulated enthalpies of 12 reductions of gaseous halides and oxides by H₂, the mean absolute error was 0.46 eV (20% of the mean size) in ωB97M-V, 0.55 (23%) in ωB97M(2) and 0.35 (15%) in CCSD(T). So ωB97M-V missed our pass mark (0.5 eV and 15%). On the 26 reactions by which the slabs' methods were checked, the mean absolute error was 0.72 eV (21% of the mean size) in ωB97M-V, 0.85 (25%) in ωB97M(2) and 0.32 (9.4%) in CCSD(T). On the 3 that burn ligands, the mean absolute error was 1.68 eV (2.7% of the mean size) in ωB97M-V, 1.68 (2.7%) in ωB97M(2) and 0.32 (2.1%) in CCSD(T) (on the 1 that gave a value). No scored case had Rh or Ir.", "enthalpy_at_25_°C_eV": {"CCSD(T)": 2.57, "ωB97M-V": 2.15, "ωB97M(2)": 3.05}}}, "doses": [{"dose": "Mo(CO)6", "sum": "Mo(CO)6(g) → Mo(s) + 6 CO(g)", "steps": [{"step": "Mo(CO)6(g) → Mo(CO)6*", "rev-vdW-DF2": [-4.69, 0.0, 3.7, 3.7, 3.6], "r²SCAN+rVV10": [-5.26, 0.0, 3.7, 3.7, 3.6], "optB88-vdW": [-4.4, 0.0, 3.7, 3.7, 3.6], "RPBE": [-2.05, 0.0, 3.7, 3.7, 3.6]}, {"step": "Mo(CO)6* → Mo(CO)5* + CO*", "rev-vdW-DF2": [-1.43, 0.08, 11.8, 12.0, 12.1], "r²SCAN+rVV10": [-1.57, 0.11, 11.6, 11.8, 11.9], "optB88-vdW": [-1.34, 0.03, 12.4, 12.5, 12.5], "RPBE": [-1.26, 0.0, 13.0, 13.1, 13.1], "bonds_at_the_saddle": "Mo–C 2.73 Å", "log10_prefactor": 12.7}, {"step": "Mo(CO)5* → Mo(CO)4* + CO*", "rev-vdW-DF2": [-0.79, 0.39, 8.1, 8.9, 9.4], "r²SCAN+rVV10": [-1.03, 0.36, 8.5, 9.2, 9.7], "optB88-vdW": [-0.76, 0.36, 8.4, 9.1, 9.6], "RPBE": [-0.68, 0.33, 8.8, 9.5, 9.9], "bonds_at_the_saddle": "Mo–C 3.11 Å", "log10_prefactor": 12.3}, {"step": "Mo(CO)4* → Mo(CO)3* + CO*", "rev-vdW-DF2": [0.22, 0.37, 8.9, 9.6, 10.1], "r²SCAN+rVV10": [0.22, 0.4, 8.6, 9.3, 9.9], "optB88-vdW": [0.22, 0.32, 9.4, 10.0, 10.5], "RPBE": [0.12, 0.19, 10.8, 11.2, 11.4], "bonds_at_the_saddle": "Mo–C 3.47 Å", "log10_prefactor": 12.9}, {"step": "Mo(CO)3* → Mo(CO)2* + CO*", "rev-vdW-DF2": [0.35, 0.42, 8.8, 9.6, 10.2], "r²SCAN+rVV10": [0.37, 0.45, 8.4, 9.3, 9.9], "optB88-vdW": [0.32, 0.38, 9.2, 9.9, 10.4], "RPBE": [0.21, 0.29, 10.2, 10.7, 11.1], "bonds_at_the_saddle": "Mo–C 2.82 Å", "log10_prefactor": 13.3}, {"step": "Mo(CO)2* → Mo(CO)* + CO*", "rev-vdW-DF2": [0.5, 0.5, 8.6, 9.3, 9.9], "r²SCAN+rVV10": [0.55, 0.55, 8.2, 9.3, 9.9], "optB88-vdW": [0.44, 0.44, 9.0, 9.7, 10.2], "RPBE": [0.39, 0.39, 8.8, 9.6, 10.1], "bonds_at_the_saddle": "Mo–C 3.05 Å", "log10_prefactor": 13.7}, {"step": "Mo(CO)* → Mo* + CO*", "rev-vdW-DF2": [0.2, 0.2, 11.1, 11.5, 11.8], "r²SCAN+rVV10": [0.17, 0.2, 10.9, 11.4, 11.7], "optB88-vdW": [0.16, 0.16, 11.9, 12.1, 12.3], "RPBE": [0.12, 0.12, 12.6, 12.9, 13.1], "bonds_at_the_saddle": "Mo–C 2.77 Å", "log10_prefactor": 13.3}, {"step": "CO* → CO(g)", "times": "6", "rev-vdW-DF2": [1.97, 1.97, -4.7, -1.1, 1.4], "r²SCAN+rVV10": [2.17, 2.17, -6.7, -2.8, -0.1], "optB88-vdW": [1.91, 1.91, -4.0, -0.5, 1.8], "RPBE": [1.45, 1.45, 0.9, 3.5, 5.3], "log10_prefactor": 16.2}, {"step": "Mo* → Mo(s)", "reaction_energy_eV": {"rev-vdW-DF2": -1.12, "r²SCAN+rVV10": -1.18, "optB88-vdW": -1.03, "RPBE": -0.99}}]}]}, "competing_reactions": {"fastest_steps_of_each_reactant_and_ligand": {"Mo(CO)6*": [{"step": "Mo(CO)6* → Mo(CO)5* + CO*", "values": "as above"}, {"step": "Mo(CO)6* + O* → Mo(CO)5* + CO2*", "rev-vdW-DF2": [0.05, 1.72, -4.8, -1.6, 0.7], "r²SCAN+rVV10": [-0.01, 1.87, -6.4, -2.9, -0.4], "optB88-vdW": [0.17, 1.68, -4.4, -1.2, 1.0], "RPBE": [0.32, 1.51, -2.5, 0.3, 2.3], "bonds_at_the_saddle": "Mo–C 3.30 Å, C–O 1.74 Å", "log10_prefactor": 13.5}, {"step": "Mo(CO)6* → Mo(CO)6(g)", "rev-vdW-DF2": [4.69, 4.69, -30.9, -22.1, -16.0], "r²SCAN+rVV10": [5.26, 5.26, -37.0, -27.2, -20.3], "optB88-vdW": [4.4, 4.4, -27.9, -19.6, -13.8], "RPBE": [2.05, 2.05, -2.9, 1.0, 3.8], "log10_prefactor": 19.1}], "O2*": [{"step": "O2* → 2 O*", "rev-vdW-DF2": [-6.85, 0.08, 11.6, 11.7, 11.8], "r²SCAN+rVV10": [-7.38, 0.05, 11.9, 12.0, 12.1], "optB88-vdW": [-6.89, 0.08, 11.6, 11.8, 11.9], "RPBE": [-6.29, 0.14, 11.0, 11.2, 11.4], "bonds_at_the_saddle": "O–O 1.30 Å", "log10_prefactor": 12.4}, {"step": "O2* → O2(g)", "rev-vdW-DF2": [1.65, 1.65, -1.2, 1.7, 3.7], "r²SCAN+rVV10": [1.42, 1.42, 1.2, 3.7, 5.4], "optB88-vdW": [1.7, 1.7, -1.8, 1.2, 3.3], "RPBE": [1.24, 1.24, 3.1, 5.3, 6.8], "log10_prefactor": 16.2}], "CH3OH*": [{"step": "CH3OH* → CH3O* + H*", "rev-vdW-DF2": [-1.57, 0.25, 11.6, 11.7, 11.9], "r²SCAN+rVV10": [-1.69, 0.25, 11.5, 11.7, 11.8], "optB88-vdW": [-1.58, 0.28, 11.2, 11.4, 11.6], "RPBE": [-1.29, 0.41, 9.8, 10.3, 10.6], "bonds_at_the_saddle": "O–H 1.18 Å", "log10_prefactor": 13.9}, {"step": "CH3OH* → CH3OH(g)", "rev-vdW-DF2": [0.84, 0.84, 7.7, 9.1, 10.0], "r²SCAN+rVV10": [0.96, 0.96, 6.4, 8.0, 9.1], "optB88-vdW": [0.87, 0.87, 7.4, 8.8, 9.8], "RPBE": [0.27, 0.27, 13.0, 13.1, 13.1], "log10_prefactor": 16.5}, {"step": "CH3OH* → CH2OH* + H*", "rev-vdW-DF2": [-0.56, 0.69, 6.2, 7.2, 7.9], "r²SCAN+rVV10": [-0.66, 0.72, 6.0, 7.0, 7.7], "optB88-vdW": [-0.47, 0.78, 5.3, 6.4, 7.3], "RPBE": [-0.26, 0.91, 3.9, 5.3, 6.3], "bonds_at_the_saddle": "C–H 1.48 Å", "log10_prefactor": 13.3}], "CO*": [{"step": "CO* → C* + O*", "rev-vdW-DF2": [-1.73, 0.83, 3.9, 5.4, 6.4], "r²SCAN+rVV10": [-1.88, 0.9, 3.1, 4.7, 5.8], "optB88-vdW": [-1.71, 0.82, 4.0, 5.4, 6.4], "RPBE": [-1.4, 1.03, 1.8, 3.6, 4.9], "bonds_at_the_saddle": "C–O 1.88 Å", "log10_prefactor": 12.7}, {"step": "CO* → CO(g)", "values": "as above"}]}, "the_precursor_alone": {"about": "One dose and purge of the precursor on the clean face at 400 °C, in rev-vdW-DF2's simulation.", "gases_given_off_less_taken_up_per_nm2": {"CO(g)": 100000, "Mo(CO)6(g)": -17000, "CO2(g)": 0.017}, "left_on_each_nm2": {"O*": 7.1, "C2*": 3.3, "C*": 0.6}, "one_of_its_routes": "Mo(CO)6(g) → Mo(s) + 6 CO(g)", "steps": [{"step": "Mo(CO)6(g) → Mo(CO)6*", "values": "as above"}, {"step": "Mo(CO)6* → Mo(CO)5* + CO*", "values": "as above"}, {"step": "Mo(CO)5* → Mo(CO)4* + CO*", "values": "as above"}, {"step": "Mo(CO)4* → Mo(CO)3* + CO*", "values": "as above"}, {"step": "Mo(CO)3* → Mo(CO)2* + CO*", "values": "as above"}, {"step": "Mo(CO)2* → Mo(CO)* + CO*", "values": "as above"}, {"step": "Mo(CO)* → Mo* + CO*", "values": "as above"}, {"step": "CO* → CO(g)", "times": "6", "values": "as above"}, {"step": "Mo* → Mo(s)", "values": "as above"}]}, "by_thermodynamics": {"about": "Each reactant's most favourable overall reaction by itself or with the film, whatever its rate, among the calculated solids and this network's gases, by rev-vdW-DF2's free energy at 300 °C.", "Mo(CO)6": {"reaction": "14 Mo(s) + Mo(CO)6(g) → 6 Mo2C(s) + 3 MoO2(s)", "electronic energy, and free energy at 200, 300 and 400 °C with each gas at 1 bar, in eV": {"rev-vdW-DF2": [-12.88, -11.18, -10.78, -10.4], "r²SCAN+rVV10": [-13.41, -11.72, -11.31, -10.93], "optB88-vdW": [-13.02, -11.33, -10.93, -10.54], "RPBE": [-7.84, -6.15, -5.75, -5.36]}, "agreement": "The functionals agree on the sign at 300 °C, where they differ by up to 5.56 eV, or 57% of its mean size."}, "O2": {"reaction": "Mo(s) + O2(g) → MoO2(s)", "electronic energy, and free energy at 200, 300 and 400 °C with each gas at 1 bar, in eV": {"rev-vdW-DF2": [-6.27, -5.32, -5.13, -4.94], "r²SCAN+rVV10": [-6.48, -5.53, -5.34, -5.15], "optB88-vdW": [-6.56, -5.61, -5.42, -5.23], "RPBE": [-5.19, -4.23, -4.04, -3.86]}, "agreement": "The functionals agree on the sign at 300 °C, where they differ by up to 1.38 eV, or 28% of its mean size."}, "CH3OH": {"reaction": "5/2 Mo(s) + CH3OH(g) → Mo2C(s) + 1/2 MoO2(s) + 2 H2(g)", "electronic energy, and free energy at 200, 300 and 400 °C with each gas at 1 bar, in eV": {"rev-vdW-DF2": [-1.41, -2.13, -2.19, -2.26], "r²SCAN+rVV10": [-1.32, -2.03, -2.09, -2.16], "optB88-vdW": [-1.53, -2.25, -2.31, -2.38], "RPBE": [-0.63, -1.35, -1.41, -1.48]}, "agreement": "The functionals agree on the sign at 300 °C, where they differ by up to 0.90 eV, or 45% of its mean size."}}, "decomposition_in_the_gas": {"method": "Single points in Gaussian bases in our DFT code, on PBE0-D3(BJ) structures, for the single steps that a search with the learned potential OrbMol-v2 found likeliest. Saddles have transition-state theory's rates, and bonds that break without one a ceiling, from rejoining at every collision. The rates are for 10 Pa of the vapour in 100 Pa of N2, and are forward ones alone, so less is lost where the products rejoin. Surfaces, chains and routes of several steps aren't counted, and can be far faster. Against 5 measured rates of silanes' and aluminium alkyls' eliminations at high pressure, the rates were off by a mean factor of 18.1 in ωB97M-V, 19.8 in PBE0-D3(BJ) and 86.0 in r²SCAN-D4. As free-energy barriers, in ωB97M-V, 8 differences between them of over 0.2 eV (0.68 on average) were 29% off, and 100% had the right sign. So ωB97M-V missed our pass mark (tenfold, with differences under 50% off and 85% right in sign). No transition metal's rate was checked, nor the slowing at low pressure. These rates aren't in the simulation.", "Mo(CO)6": {"fastest_at_400_°C": "Mo(CO)6 → Mo(CO)5 + CO", "log10 of a ceiling on the calculated channels' forward rate per second at 200, 300 and 400 °C": {"ωB97M-V": [1.6, 4.4, 5.6], "PBE0-D3(BJ)": [0.0, 3.2, 5.1], "r²SCAN-D4": [0.0, 3.2, 5.1], "ωB97M(2)": [0.3, 3.5, 5.2], "CCSD(T)": [1.2, 4.1, 5.5]}}, "O2": {"fastest_at_400_°C": "O2 → 2 O", "log10 of a ceiling on the calculated channels' forward rate per second at 200, 300 and 400 °C": {"ωB97M-V": [-48.3, -38.7, -32.0], "PBE0-D3(BJ)": [-49.1, -39.4, -32.5], "r²SCAN-D4": [-51.4, -41.2, -34.1], "ωB97M(2)": [-47.9, -38.4, -31.7], "CCSD(T)": [-45.8, -36.6, -30.2]}}, "CH3OH": {"fastest_at_400_°C": "CH3OH → CH3 + OH", "log10 of a ceiling on the calculated channels' forward rate per second at 200, 300 and 400 °C": {"ωB97M-V": [-27.2, -20.1, -15.0], "PBE0-D3(BJ)": [-26.3, -19.3, -14.4], "r²SCAN-D4": [-24.5, -17.9, -13.2], "ωB97M(2)": [-27.5, -20.3, -15.2], "CCSD(T)": [-26.8, -19.7, -14.8]}}}}, "simulated_growth": {"about": "Simulated every 25 °C. Growth is the metal's atoms a nm² in the last cycle, and counts from 0.15. It's unlimited, as in chemical vapour deposition, if it's over 30 or if a dose of the precursor by itself still deposits over a quarter as much after 200 to 1,900 s of it, on the shared steps, which lack any traps or routes that this cycle's add. That deposit may then still be changing, by tenfold or more. What one reactant deposits otherwise is named at about that share, and etching is a net loss of the metal. Such rates assume an endless supply of gas. Self-limited growth needn't be saturated, since the cycle may clear the residues that stop a reactant by itself. A window is where growth is self-limited, the metal's share of the deposit is within 9 at.% of the film's, the precursor doesn't go on depositing with its residues, and no foreign solid is named. One is named only if it's favoured at the end of every dose (in unlimited growth, of the precursor's), among the elements and the incomplete set of compounds, nearly all binary, that were calculated. The face also has to hold over one atom a nm² of each of its foreign elements, even if only in whole ligands, so a solid may be favoured within a window too. Of several, the one that gains most for each of its atoms is named, though another may be more stable. Wherever growth passed those tests as self-limited, up to five cycles were also run with the precursor's dose 100 times as long, and likewise with that of any co-reactant with Al or Zn. The precursor's part of a deposit is its metal, and that co-reactant's is all the rest. Unless that part was then under 4.5 atoms a nm², or under 7.5 times the usual growth, whole runs followed with the dose 10 and 100 times as long, and one that swings gives its mean. A rise from one length to the next is steep if each usual dose's length adds over 0.15 atoms a nm², and over a quarter of the usual growth. Growth doesn't count as self-limited where that part passes 45 atoms a nm² (80 for the precursor on a metal, with a co-reactant of Si or B, or with one of Al or Zn where the precursor alone deposits under 0.15) with or after a steep rise, even if it then levels off. Where the hundredfold dose gave under 45, but over 13.5 and over 22.5 times the usual growth, a dose 1,000 times as long was run too, which counts only if its own rise is steep. All those runs start from the clean face, which a longer dose can poison sooner, so a rise can be missed. The amounts are given up to 400 °C, and not for the further runs. All four functionals put every checked deposition from a halide, a carbonyl or RuO4 too far uphill, by about half of its enthalpy's mean size, so a lack of growth, or etching, may be false even where they agree.", "doubt": "The precursor's carbon has no sink in the model's main runs, so any that stays shuts the face, and limits the growth by assumption. A lack of deposition by the precursor alone, or a window's upper end, is therefore no sign that it's stable. In the other limit, if its carbon can also become graphite with no barrier, which may be too easy, the precursor alone first goes on depositing at 125 °C in rev-vdW-DF2. Only bare C atoms and chains become graphite, so any other fragments can jam the face, and delay that by over 100 K. Near or below the simulated amounts of O*, DFT's layers rebuild the face or react, so their saturation is unsure, and a real face may go on reacting. Whether rev-vdW-DF2 has a window rests on which adsorbates are assumed to crowd each other.", "rev-vdW-DF2": {"°C": [100, 150, 200, 250, 300, 350, 400], "Mo in a cycle": [2.3, 3.6, 60, 770, 7700, 42000, 97000], "Mo from the precursor alone, with no sink for its carbon": [0.036, 1.8, 47, 840, 240, 1100, 2200], "the same if its residues can form solids": [0.04, 1.9, 55, 1000, 10000, 270, 140], "Mo from the precursor alone, if its residues can form solids, and its carbon graphite, with no barrier": [0.04, 1.9, 55, 1000, 10000, 270, 140], "atoms a nm² in a cycle with longer doses of Mo(CO)6": {"125 °C": {"times as long": [1, 10, 100], "Mo": [2.4, 4.3, 23]}}, "C left in broken ligands by its first dose": [0, 0.16, 3.0, 4.6, 4.6, 4.5, 7.1]}, "r²SCAN+rVV10": {"°C": [100, 150, 200, 250, 300, 350, 400], "Mo in a cycle": [2.3, 2.3, 5.5, 69, 760, 5600, 26000], "Mo from the precursor alone, with no sink for its carbon": [0, 0.18, 5.0, 79, 850, 210, 1100], "the same if its residues can form solids": [0, 0.18, 5.0, 94, 1300, 9800, 1600], "Mo from the precursor alone, if its residues can form solids, and its carbon graphite, with no barrier": [0, 0.18, 5.0, 94, 1300, 9800, 1600], "C left in broken ligands by its first dose": [0, 0.096, 0.3, 2.7, 4.6, 4.5, 4.4]}, "optB88-vdW": {"°C": [100, 150, 200, 250, 300, 350, 400], "Mo in a cycle": [2.3, 8.6, 210, 2500, 23000, 100000, 69000], "Mo from the precursor alone, with no sink for its carbon": [0.1, 6.4, 170, 2700, 240, 1300, 2600], "Mo from the precursor alone, if its residues can form solids, and its carbon graphite, with no barrier": [0.1, 6.8, 180, 3000, 100, 32, 11], "C left in broken ligands by its first dose": [0, 0.42, 4.6, 4.6, 4.5, 7.0, 7.1]}, "RPBE": {"°C": [100, 150, 200, 250, 300, 350, 400], "Mo in a cycle": [110, 2600, 36000, 140000, 140000, 110000, 40000], "Mo from the precursor alone, with no sink for its carbon": [84, 1900, 130, 87, 83, 51, 91], "Mo from the precursor alone, if its residues can form solids, and its carbon graphite, with no barrier": [88, 1900, 140, 45, 22, 12, 7.6], "C left in broken ligands by its first dose": [0.14, 2.7, 2.3, 3.9, 3.9, 3.6, 3.5]}, "rev-vdW-DF2, if every adsorbate crowds every other": {"50 to 75 °C": "no growth of Mo, with solid MoO2 favoured", "100 °C": "no growth of Mo, with solid C favoured", "125 to 250 °C": "no growth of Mo, with solid MoO2 favoured", "275 to 300 °C": "no growth of Mo, with solid MoO2 favoured; the precursor by itself deposits more if its residues can form Mo2C", "325 to 650 °C": "no growth of Mo, with solid MoO2 favoured"}}, "one_simulated_cycle": {"about": "Cycle 3 of rev-vdW-DF2's simulation at 125 °C, on each nm². Only the largest amounts are given.", "doses": [{"dose": "Mo(CO)6", "gases_given_off_less_taken_up": {"CO(g)": 16, "Mo(CO)6(g)": -2.4, "H2(g)": 0.56}, "left_after_its_purge": {"O*": 14, "H*": 10, "Mo(CO)4*": 2.2, "CO*": 0.18, "C*": 0.056}}, {"dose": "O2", "gases_given_off_less_taken_up": {"O2(g)": -5.5, "CO2(g)": 3.2, "H2(g)": 0.63}, "left_after_its_purge": {"O*": 16, "H*": 9.2, "CO2*": 5.6}}, {"dose": "CH3OH", "gases_given_off_less_taken_up": {"H2(g)": 93, "CH3OH(g)": -47, "CO(g)": 34, "CO2(g)": 7.8}, "left_after_its_purge": {"O*": 14, "H*": 12, "CO*": 10}}]}, "simulated_window_up_to_400_°C": {"rev-vdW-DF2": "100 to 125 °C", "r²SCAN+rVV10": "none", "optB88-vdW": "none", "RPBE": "none", "agreement": "The functionals disagree on whether there is one.", "rev-vdW-DF2, if every adsorbate crowds every other": "none", "what the precursor's own deposition leaves of each window if its carbon can also become graphite with no barrier": {"rev-vdW-DF2": "100 to 125 °C"}, "caveat": "Within rev-vdW-DF2's window, a long dose of the precursor by itself favours solid C. It might go on decomposing on that solid, which the model can't show, so a real window may end far lower.", "solids_within_a_cycle": "At 125 °C rev-vdW-DF2 favours solid C after Mo(CO)6, by 0.61 eV an atom; and MoO2 after O2, by 1.74 eV an atom; and MoC after CH3OH, by 0.22 eV an atom. The model keeps such atoms on top, for another dose to remove, so a real film may be less pure, or that solid.", "self-limited growth, without the window's other conditions": {"rev-vdW-DF2": "50 to 125 °C", "r²SCAN+rVV10": "50 to 150 °C", "optB88-vdW": "50 to 100 °C", "RPBE": "none"}}}